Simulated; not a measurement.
{"material": "amorphous B₂Si₂O₇ on GaN", "family": "amorphous insulators on GaN and silicon carbide", "design": {"channel": "GaN", "host": "B", "guest": "Si", "share": 0.5, "nitrogen": 0}, "what": "one cell of amorphous B₂Si₂O₇", "formula": "B22O77Si22", "method": "Quenched from the melt with the learned potential PET-MAD, which also gave the vibrations, and relaxed with its cell in r²SCAN (our DFT code). The gap with vibrations is from one snapshot, so its difference from the gap at rest is noisy. A gap is at Γ. It passes over one filled level for every 20 anions, and up to as many empty ones that are spread over fewer than ten atoms. The optical permittivity is from r²SCAN in VASP.", "check_against_measurements": {"summary": "Barriers for holes were compared with 18 photoemission values from three groups, mostly of simple oxides on GaN. A change of insulator within one group's values was 0.63 eV off, against 1.03 eV for predicting no change, but among the metal oxides alone it was hardly better than predicting no change. Barriers for electrons failed the same check (1.6 eV off, no better than no change), and oxynitrides, the interface's own dipole and the other properties are unchecked.", "properties": {"barrier for holes": {"bar": "missed, with an error in a change of 0.63 eV, where 0.5 was allowed and predicting no change gives 1.03", "least_change_taken_as_resolved": "0.65 eV"}}, "failed": {"barrier for electrons": "an error in a change of 1.63 eV, against a bar of 0.50 and 1.60 for predicting no change"}}, "known_limit": "Against 12 measured cases on GaN and SiC, ten of this method's conduction edges were within about 0.8 eV, as often high as low. MgO's was about 3 eV too low, and that of an oxide of Al and Ti 1.5 eV too high. So a change in the barrier for electrons between insulators was no better than predicting none.", "caveats": ["By our own rule, a cell is partly crystallised if its cations' strongest Bragg peak is over half a perfect crystal's. Glassy ones have 0.15 to 0.4 of it, and some lie between.", "The hybrid's gaps of these glasses can miss those of real films by about 2 eV either way. Silica's is 9.9 eV against a measured 8.9 (Afanas'ev and Stesmans, 2000), and MgO's barriers on GaN are 2.3 eV for holes and 0.1 for electrons, against a measured 1.2 and 2.8 (Supardan and colleagues, 2019)."], "quench_ps": 13.8, "partly_crystallised": false, "density_g_cm3": 1.833, "optical_permittivity_zz": 1.984, "gap_ev": {"r2scan": 6.513, "hse06": 7.56, "dielectric_dependent_pbe0": 10.915, "dielectric_dependent_pbe0_with_vibrations": 10.469}, "cations": {"B": {"anions_around": 2.909, "median_bond_angstrom": 1.363}, "Si": {"anions_around": 4.0, "median_bond_angstrom": 1.618}}, "largest_force_left_ev_angstrom": 0.029, "structure_from_learned_potential": {"lattice_angstrom": [[12.241, 0.0, 0.0], [0.0, 12.241, 0.0], [0.0, 0.0, 12.241]], "sites_fractional": [["O", 0.0995, 0.4821, 0.4183], ["O", 0.0692, 0.3176, 0.9117], ["O", 0.6231, 0.5509, 0.5512], ["Si", 0.5021, 0.5002, 0.5348], ["Si", 0.1977, 0.9761, 0.9716], ["Si", 0.4647, 0.0503, 0.522], ["B", 0.6628, 0.6537, 0.5383], ["O", 0.3761, 0.4738, 0.2293], ["O", 0.2957, 0.4081, 0.4205], ["O", 0.7535, 0.091, 0.6781], ["Si", 0.2084, 0.548, 0.9865], ["B", 0.535, 0.2285, 0.8623], ["O", 0.2682, 0.6739, 0.4633], ["Si", 0.7813, 0.7602, 0.1413], ["O", 0.8625, 0.3197, 0.8466], ["O", 0.6579, 0.985, 0.2359], ["B", 0.5704, 0.6173, 0.8759], ["O", 0.4973, 0.4676, 0.4058], ["B", 0.1526, 0.6985, 0.6674], ["O", 0.089, 0.2808, 0.1292], ["O", 0.9147, 0.4324, 0.4487], ["B", 0.6702, 0.2852, 0.299], ["B", 0.4987, 0.2039, 0.3562], ["O", 0.6755, 0.8668, 0.388], ["B", 0.1313, 0.772, 0.9815], ["O", 0.9437, 0.2775, 0.2922], ["B", 0.8718, 0.1179, 0.0796], ["O", 0.5207, 0.4386, 0.074], ["O", 0.1537, 0.6657, 0.994], ["O", 0.3401, 0.2388, 0.6869], ["O", 0.765, 0.023, 0.8581], ["O", 0.8385, 0.7961, 0.0283], ["B", 0.8194, 0.0656, 0.7665], ["O", 0.5886, 0.6645, 0.9693], ["O", 0.3575, 0.4296, 0.7811], ["O", 0.1886, 0.424, 0.689], ["O", 0.5336, 0.9976, 0.8836], ["B", 0.7088, 0.9011, 0.2889], ["O", 0.1478, 0.0086, 0.0896], ["O", 0.4351, 0.2832, 0.309], ["O", 0.4093, 0.5887, 0.565], ["O", 0.6498, 0.7466, 0.1296], ["B", 0.9282, 0.7611, 0.971], ["Si", 0.2919, 0.1146, 0.6814], ["Si", 0.9852, 0.3614, 0.8166], ["Si", 0.4005, 0.4065, 0.3396], ["O", 0.7019, 0.5181, 0.1582], ["Si", 0.611, 0.8664, 0.5021], ["O", 0.7502, 0.3318, 0.3595], ["O", 0.8219, 0.1967, 0.02], ["O", 0.0259, 0.8101, 0.991], ["O", 0.2121, 0.8448, 0.9625], ["Si", 0.0526, 0.3647, 0.0358], ["O", 0.9325, 0.0836, 0.7685], ["Si", 0.4129, 0.0575, 0.8886], ["B", 0.0319, 0.8409, 0.6207], ["Si", 0.062, 0.2355, 0.2504], ["O", 0.5578, 0.5778, 0.7853], ["O", 0.2485, 0.643, 0.6525], ["O", 0.3485, 0.0405, 0.775], ["O", 0.4763, 0.3892, 0.6012], ["O", 0.9162, 0.6825, 0.8932], ["O", 0.205, 0.512, 0.8604], ["Si", 0.6454, 0.4099, 0.1057], ["B", 0.1182, 0.35, 0.6457], ["O", 0.1359, 0.3118, 0.5426], ["O", 0.1269, 0.7831, 0.6009], ["O", 0.3424, 0.06, 0.572], ["O", 0.127, 0.4705, 0.0551], ["O", 0.0841, 0.6724, 0.7526], ["O", 0.651, 0.3095, 0.1916], ["Si", 0.06, 0.0391, 0.7554], ["O", 0.2399, 0.6804, 0.2597], ["O", 0.5684, 0.0929, 0.6004], ["O", 0.6563, 0.029, 0.0482], ["Si", 0.4269, 0.5232, 0.1186], ["B", 0.2503, 0.4559, 0.7775], ["O", 0.6093, 0.2082, 0.3506], ["O", 0.1577, 0.1097, 0.6915], ["B", 0.5754, 0.6815, 0.0809], ["O", 0.8709, 0.4744, 0.2473], ["O", 0.683, 0.9354, 0.5907], ["O", 0.9344, 0.8026, 0.5811], ["O", 0.7113, 0.3792, 0.9957], ["O", 0.8411, 0.6485, 0.1797], ["B", 0.2544, 0.6742, 0.3581], ["B", 0.3104, 0.6342, 0.56], ["O", 0.0254, 0.3173, 0.6991], ["Si", 0.8268, 0.3197, 0.9743], ["B", 0.7083, 0.029, 0.1458], ["B", 0.6674, 0.0413, 0.6244], ["B", 0.997, 0.5084, 0.4549], ["O", 0.8128, 0.0654, 0.1583], ["O", 0.9807, 0.6091, 0.4986], ["O", 0.4919, 0.9238, 0.4935], ["Si", 0.8907, 0.677, 0.5693], ["B", 0.8046, 0.5455, 0.1948], ["O", 0.9771, 0.09, 0.061], ["O", 0.6338, 0.1854, 0.8916], ["Si", 0.4246, 0.3394, 0.7119], ["O", 0.883, 0.626, 0.6908], ["O", 0.7715, 0.6705, 0.516], ["O", 0.1519, 0.28, 0.3346], ["O", 0.4402, 0.1865, 0.9067], ["O", 0.5303, 0.305, 0.7837], ["B", 0.0621, 0.0646, 0.1294], ["Si", 0.1703, 0.3695, 0.4291], ["O", 0.0385, 0.9316, 0.6823], ["O", 0.921, 0.3869, 0.0424], ["O", 0.3231, 0.0206, 0.9772], ["Si", 0.8704, 0.3778, 0.3366], ["O", 0.4903, 0.6389, 0.137], ["O", 0.7944, 0.848, 0.2385], ["Si", 0.9689, 0.6185, 0.7906], ["Si", 0.6504, 0.0562, 0.9193], ["O", 0.332, 0.5399, 0.0303], ["O", 0.9829, 0.4928, 0.8221], ["O", 0.0649, 0.1043, 0.235], ["O", 0.5937, 0.7413, 0.5401], ["O", 0.4527, 0.1211, 0.4118], ["O", 0.1172, 0.0173, 0.8735]]}, "structure_after_r2scan": {"lattice_angstrom": [[11.757, -0.199, 0.064], [-0.199, 13.009, -0.203], [0.064, -0.203, 12.374]], "sites_fractional": [["O", 0.1149, 0.488, 0.4422], ["O", 0.0725, 0.3412, 0.916], ["O", 0.6214, 0.5728, 0.5623], ["Si", 0.5061, 0.5031, 0.5435], ["Si", 0.1872, 0.9766, 0.9594], ["Si", 0.4651, 0.0438, 0.5027], ["B", 0.6586, 0.6688, 0.5337], ["O", 0.3869, 0.45, 0.248], ["O", 0.31, 0.4032, 0.4421], ["O", 0.7521, 0.0781, 0.671], ["Si", 0.2078, 0.5568, 0.991], ["B", 0.541, 0.2234, 0.8565], ["O", 0.2612, 0.6818, 0.473], ["Si", 0.7771, 0.7459, 0.1566], ["O", 0.861, 0.3044, 0.8528], ["O", 0.6685, 0.9796, 0.2183], ["B", 0.5182, 0.64, 0.8989], ["O", 0.519, 0.4514, 0.4216], ["B", 0.1581, 0.6904, 0.6872], ["O", 0.1059, 0.3316, 0.1311], ["O", 0.9211, 0.4353, 0.4428], ["B", 0.6702, 0.2907, 0.2884], ["B", 0.5072, 0.1925, 0.3494], ["O", 0.6713, 0.879, 0.3746], ["B", 0.1408, 0.7641, 0.9873], ["O", 0.945, 0.2931, 0.2768], ["B", 0.8743, 0.1314, 0.0697], ["O", 0.5124, 0.4411, 0.0739], ["O", 0.2052, 0.6799, 0.9935], ["O", 0.3512, 0.2403, 0.6732], ["O", 0.7706, 0.0264, 0.8516], ["O", 0.8292, 0.7533, 0.0364], ["B", 0.8214, 0.0614, 0.7568], ["O", 0.5617, 0.669, 0.9914], ["O", 0.3571, 0.4048, 0.8036], ["O", 0.1915, 0.4212, 0.7011], ["O", 0.5336, 0.0037, 0.8695], ["B", 0.713, 0.9034, 0.2764], ["O", 0.1361, 0.0219, 0.0727], ["O", 0.4364, 0.2724, 0.3342], ["O", 0.4025, 0.5808, 0.5465], ["O", 0.6393, 0.733, 0.1537], ["B", 0.9238, 0.7226, 0.9806], ["Si", 0.2997, 0.1221, 0.6667], ["Si", 0.9821, 0.3581, 0.8187], ["Si", 0.4148, 0.3928, 0.3575], ["O", 0.7084, 0.5171, 0.1443], ["Si", 0.6038, 0.8666, 0.4869], ["O", 0.7478, 0.3391, 0.3541], ["O", 0.8038, 0.2014, 0.0305], ["O", 0.0266, 0.7645, 0.0088], ["O", 0.1951, 0.8536, 0.9615], ["Si", 0.0455, 0.3908, 0.0363], ["O", 0.937, 0.0824, 0.7535], ["Si", 0.4118, 0.0608, 0.8724], ["B", 0.048, 0.8374, 0.636], ["Si", 0.0739, 0.2681, 0.2383], ["O", 0.4826, 0.6166, 0.809], ["O", 0.2502, 0.6349, 0.6562], ["O", 0.3563, 0.0508, 0.7546], ["O", 0.4841, 0.4094, 0.6245], ["O", 0.9085, 0.6537, 0.8967], ["O", 0.2173, 0.5172, 0.8667], ["Si", 0.6406, 0.4132, 0.1009], ["B", 0.1213, 0.3479, 0.6537], ["O", 0.1346, 0.3179, 0.548], ["O", 0.1469, 0.7871, 0.6511], ["O", 0.3415, 0.0695, 0.5537], ["O", 0.0894, 0.5096, 0.0404], ["O", 0.0806, 0.651, 0.7587], ["O", 0.6418, 0.3255, 0.1901], ["Si", 0.0649, 0.0386, 0.7395], ["O", 0.2512, 0.6449, 0.2718], ["O", 0.5721, 0.0833, 0.5816], ["O", 0.6541, 0.0314, 0.0383], ["Si", 0.4173, 0.5085, 0.1382], ["B", 0.2549, 0.4482, 0.7918], ["O", 0.6196, 0.2025, 0.3244], ["O", 0.1616, 0.1156, 0.685], ["B", 0.559, 0.6725, 0.104], ["O", 0.8721, 0.4793, 0.2482], ["O", 0.6771, 0.9288, 0.5811], ["O", 0.9528, 0.7876, 0.5958], ["O", 0.6972, 0.37, 0.9901], ["O", 0.8329, 0.6484, 0.2121], ["B", 0.2576, 0.6612, 0.3692], ["B", 0.3067, 0.6318, 0.5602], ["O", 0.0295, 0.307, 0.7078], ["Si", 0.8158, 0.3125, 0.9764], ["B", 0.7171, 0.0227, 0.1289], ["B", 0.6664, 0.0304, 0.6123], ["B", 0.0035, 0.5106, 0.4618], ["O", 0.8292, 0.0556, 0.1325], ["O", 0.9797, 0.6061, 0.5016], ["O", 0.481, 0.9209, 0.4819], ["Si", 0.8935, 0.6745, 0.5755], ["B", 0.8042, 0.5469, 0.2014], ["O", 0.9876, 0.1377, 0.0489], ["O", 0.6408, 0.1807, 0.8846], ["Si", 0.4316, 0.3376, 0.7182], ["O", 0.8729, 0.6192, 0.6896], ["O", 0.7728, 0.6892, 0.52], ["O", 0.1547, 0.3044, 0.3364], ["O", 0.4404, 0.1826, 0.898], ["O", 0.5407, 0.2978, 0.7827], ["B", 0.0727, 0.0998, 0.111], ["Si", 0.1764, 0.3771, 0.4419], ["O", 0.0467, 0.9393, 0.6598], ["O", 0.9079, 0.3828, 0.0468], ["O", 0.3184, 0.0188, 0.9563], ["Si", 0.8727, 0.3861, 0.3303], ["O", 0.4788, 0.6209, 0.1616], ["O", 0.8001, 0.8474, 0.2312], ["Si", 0.9578, 0.6, 0.7882], ["Si", 0.6528, 0.0593, 0.912], ["O", 0.3113, 0.5169, 0.0601], ["O", 0.9635, 0.479, 0.8056], ["O", 0.0933, 0.1473, 0.2096], ["O", 0.5851, 0.7462, 0.5151], ["O", 0.469, 0.1024, 0.3903], ["O", 0.1133, 0.0096, 0.8571]]}, "run_times": ["r²SCAN and HSE06 on the channel's crystal in our DFT code (4 atoms): 11 s on 16 vCPUs (Intel Xeon).", "melt, quench and vibrations of the glass with PET-MAD, 6 runs (121 atoms): 1,122 to 1,188 s each on 4 vCPUs (Intel Xeon).", "r²SCAN relaxation of the glass in our DFT code, 6 runs (121 atoms): 136 to 361 s each on 16 vCPUs (AMD EPYC, Intel Xeon).", "levels of the glass in our DFT code, once with HSE06 and twice with dielectric-dependent PBE0, 6 runs (121 atoms): 180 to 384 s each on 16 vCPUs (AMD EPYC, Intel Xeon).", "melt and quench of the insulator on the channel with PET-MAD, 10 runs (309 atoms): 1,429 to 2,361 s each on 16 vCPUs (AMD EPYC).", "r²SCAN relaxation of the stack in our DFT code, 10 runs (399 atoms): 293 to 725 s each on 16 vCPUs (AMD EPYC, Intel Xeon)."]}